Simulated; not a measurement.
{"formula": "Sr2CoF6", "space_group": "P2_1/c", "property": "electronic permittivity and Born charges", "method": {"name": "HSE06 perturbation theory, with the ions held, on the structure from r²SCAN+U (U = 2.3 eV on Co), in its magnetic order", "program": "dft", "known_error": "In our tests of HSE06 on 15 magnetic insulators, beside four in which it gave no value or didn't finish, the electronic permittivity was typically 6% from the measured one, and no crystal's mean error was much over 10%, except in two compounds of Eu, whose values were 20 and 51% too high."}, "notes": ["The indices and the reflectance, at normal incidence, hold well below the gap and above the vibrations, and the polarisability is by Clausius and Mossotti's relation. A single permittivity is a mean over directions, and the single index and the reflectance follow from the mean electronic permittivity. The principal indices are listed lowest first, and the birefringence is their spread.", "Tensors have x along a and y in the plane of a and b, and a Born tensor is that of the atom at its site's listed position, with a row for each direction of the field. An element's sites are numbered in the structure's order.", "The structure's stability wasn't tested in HSE06.", "The remaining notes are on the crystal's structure and ground state.", "In our tests on five chlorides and bromides, the gap in r²SCAN with a U was up to 1.5 eV too narrow. We have tested no fluoride, whose gap may be several eV too narrow.", "r²SCAN+U can choose the wrong magnetic order, or give one to a crystal that really has none."], "caution": "The crystal's structure or ground state is in some doubt; see the notes after the results.", "structure": {"cell": {"a": 5.308, "b": 6.546, "c": 8.975, "beta": 121.91}, "sites": [["Sr", "4e", 0.2831, 0.1047, 0.7388], ["Co", "2a", 0, 0, 0], ["F", "4e", 0.1348, 0.0434, 0.251], ["F", "4e", 0.1964, 0.7148, 0.0627], ["F", "4e", 0.372, 0.1499, 0.0513]], "relaxed_in": "r²SCAN+U (U = 2.3 eV on Co)", "starting_structure": "a calculated one from the Alexandria database"}, "values": {"electronic_permittivity": 2.18, "refractive_index": 1.48, "principal_refractive_indices": [1.461, 1.48, 1.488], "birefringence": 0.027, "reflectance_below_the_gap": 0.037, "electronic_polarisability_Å3_per_formula_unit": 8.92, "electronic_permittivity_tensor": [[2.15, 0, 0.02], [0, 2.21, 0], [0.02, 0, 2.17]], "born_charges_e": [{"site": "Sr", "mean": 2.45, "tensor": [[2.37, -0.03, 0.07], [0.02, 2.55, -0.15], [0.03, -0.2, 2.42]]}, {"site": "Co", "mean": 1.96, "tensor": [[1.93, -0.01, -0.06], [-0.07, 2.01, 0.04], [0.01, -0.02, 1.95]]}, {"site": "F1", "mean": -1.12, "tensor": [[-1.15, -0.17, 0.16], [-0.18, -1.07, -0.1], [0.16, -0.09, -1.15]]}, {"site": "F2", "mean": -1.17, "tensor": [[-0.94, 0.03, -0.21], [0.01, -1.46, 0.17], [-0.2, 0.16, -1.1]]}, {"site": "F3", "mean": -1.14, "tensor": [[-1.24, 0.01, 0.01], [0.02, -1.03, -0.05], [0, -0.05, -1.14]]}]}, "ground_state": {"method": "r²SCAN+U", "program": "dft", "energy_above_hull_meV_per_atom": 54, "magnetic_order": "ferromagnetic", "kind_of_order_is_decided_in_this_method": false}, "notes_on_the_results": {"notes": ["The remaining notes are on the crystal's structure and ground state.", "The magnetic order is undecided, since the lowest states are too close to rank with confidence."]}, "run_times": {"this_property": ["HSE06 single point (18 atoms, 12 k-points, spin-polarised): 99 s on 16 vCPUs (AMD EPYC).", "HSE06 DFPT permittivity and Born charges with their ground state (18 atoms, 12 k-points, further k-points of its own for the field's response, spin-polarised): 3.7 min on 16 vCPUs (AMD EPYC).", "Together these used 85 vCPU-minutes."]}}